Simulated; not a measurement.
{"formula": "HgP2", "space_group": "Pna2_1", "property": "orbital make-up of the electronic states", "method": {"name": "r²SCAN, with Löwdin's projections of the states", "program": "our DFT code", "known_error": "In our tests on 61 crystals, our DFT code and VASP agreed within 0.05 eV on a centre and 1 point on a share nine times in ten, but another choice of orbitals often changes a share by 10 to 60% of itself, and typically moves a centre by 0.1 eV, or by 0.3 for an early metal's d and 0.7 for a metal's p."}, "notes": ["Our DFT code projects the states on free atoms' orbitals, made orthogonal by Löwdin's method, and our own script averages over energy, so counts and shares are approximate.", "A shell's centre is the mean energy of the middle 80% of its filled states, over all its element's atoms, and its marks are the means around their 10% and 90% points. Its count includes its share of the bonds, so a formally empty shell has one too.", "Energies are from the valence-band top, and states are counted down to −17 eV. A shell may have gaps between its marks, so its centre is a mean and needn't be a level. Weight in a distant band can pull a mark far out, and the centre too.", "The shares of the highest filled and the lowest empty state are means over any states that are degenerate with them. Those within 0.3 eV can differ, since a flatter band nearby can outweigh that state.", "These states are calculated without spin–orbit coupling, which would split Hg 5d.", "The remaining notes are on the crystal's structure and ground state.", "The gap in r²SCAN is typically 20 to 30% too narrow, by our tests."], "caution": "Some of these results are doubtful; see the notes after them.", "values": {"filled_shells": {"Hg 5d": {"electrons_per_atom": 9.9, "centre_eV": -7.1, "lower_mark_eV": -7.8, "upper_mark_eV": -5.7}, "P 3p": {"electrons_per_atom": 3.7, "centre_eV": -3.79, "lower_mark_eV": -8.9, "upper_mark_eV": -0.7}}, "shares_within_0.3_eV_of_the_valence_band_top_percent": {"P 3p": 82, "Hg 5d": 6, "the rest": 12}, "shares_within_0.3_eV_of_the_conduction_band_bottom_percent": {"P 3p": 40, "Hg 5d": 1, "the rest": 59}, "shares_of_the_highest_filled_state_percent": {"P 3p": 81, "Hg 5d": 7, "the rest": 12}, "shares_of_the_lowest_empty_state_percent": {"P 3p": 25, "Hg 5d": 1, "the rest": 74}}, "structure": {"cell": {"a": 9.865, "b": 5.447, "c": 5.154}, "sites": [["Hg", "4a", 0.1585, 0.1096, 0], ["P", "4a", 0.0082, 0.7292, 0.1547], ["P", "4a", 0.1194, 0.4372, 0.3493]], "relaxed_in": "r²SCAN", "starting_structure": "a calculated one from the Open Quantum Materials Database"}, "ground_state": {"method": "r²SCAN", "program": "our DFT code", "energy_above_hull_meV_per_atom": 0, "magnetic_order": "none"}, "notes_on_the_results": {"notes": ["The rest of the states lies in shells that aren't named, such as most elements' outer s, or in no orbital, as between the atoms. At the conduction-band bottom it is so large that the named shells are a poor description. Most metals' empty p shells aren't projected on, so their neighbours' counts and shares take in part of that weight."]}, "run_times": {"this_property": ["Our DFT code, r²SCAN single point with density of states (12 atoms, 75 k-points, 660-point k-mesh for the density of states): 17 s on 16 vCPUs (AMD EPYC)."]}}